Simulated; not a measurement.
{"subject": "A step of wet etching: the Si–Sb bond of Si(OH)₃–SbH₂, attacked in water by H₂O₂, as an oxidant, with 3 further water molecules", "context": "The cluster is a free molecule that stands for one site of antimony-doped silicon, with no lattice to hold it. The etchant is met in peroxide baths. Clusters and etchants are crossed systematically, so this needn't be a workable etch, and one step's rate isn't a film's etch rate.", "cluster_smiles": "O[Si:1](O)(O)[SbH2:2]", "etchant_smiles": "[OH:3][OH:4]", "numbered_atoms": "1 is the centre, 2 leaves it, and 3 or an atom like it attacks, and parts from 4. Protons on N, O, S and halogens are free to move, so the names are of the starting forms.", "total_charge": 0, "method": {"search": "A learned potential (OrbMol-v2), with a correction for the solvent that we fitted to DFT, searched at random for the complexes, intermediates and saddles, with protons passing directly or by way of the other molecules. It kept only paths on which the named etchant breaks the named bond, though a water may bind the centre too, and which leave the cluster's other bonds whole. So an attack by another of the molecules, on another bond or on a capping group may be faster. Most of that search ran on a quicker network that we taught to copy the potential, which then refined the lowest. A further search sought only a 1,2-shift, in which the oxidant's O binds one end of the bond, and the other end moves on to it as the oxidant splits. All structures are closed shells, so no path by way of radicals, or of the solid's own electrons and holes, was searched.", "structures_and_vibrations": "B3LYP-D4 in PySCF, in a C-PCM continuum of water with SMD's radii (but at least 2 Å for metals), then converged the lowest candidates, followed each saddle downhill to both its ends by relaxations in short steps, and gave the vibrations, by differences of its forces. Its basis is def2-SVP on H to F, and def2-TZVP on heavier atoms without the main groups' f functions, with diffuse functions on N, chalcogens and halogens. Every structure, vibration and energy here is from DFT or beyond. ", "energies": "Final energies are single points by PySCF, in the def2-TZVPD basis with density fitting, in SMD's continuum of water at 25 °C, with SMD18's radii for Br and I and at least 2 Å for each metal. Elements past Kr have def2's scalar-relativistic core potentials, and there is no other relativity, no spin–orbit coupling and no counterpoise correction. The second continuum is C-PCM, with 1.2 times the van der Waals radii (1.32 Å for H, and at least 2.4 Å for metals) and no surface tensions. The values in a vacuum are on the same structures. There most ions with two or more negative charges don't bind their last electrons, which only the basis holds in. CCSD(T) is a composite estimate of its basis limit in a vacuum, with ωB97M-V's solvation energy added: Hartree–Fock in quadruple zeta, MP2's correlation extrapolated from triple and quadruple zeta (both by PySCF), and Psi4's DLPNO-CCSD(T) less its local MP2 in triple zeta, with its normal cut-offs, but for a tight one on pairs and looser ones on triples. The bases are jun-cc-pV(n+d)Z for H, B to F and Al to Cl, cc-pwCVnZ for the d block, and aug-cc-pwCVnZ less its highest diffuse shell for the heavier p block, with core potentials from Cu on. The d block's outer cores and the heavier p block's d shells are correlated, and other cores are frozen. On 14 small reactions of ours, the local approximation was 0.014 eV (0.6% of their mean size) from canonical CCSD(T) on average, and at most 0.04 eV (3%), and bound every complex a little too weakly.", "charges_and_bond_orders": "Charges, Wiberg's bond orders (both in intrinsic atomic orbitals) and frontier levels are ωB97M-V's in SMD. Atoms are numbered by their lines in that point's own structure, and angles are in degrees.", "free_energies": "A free energy adds to each method's energy the zero-point and thermal terms of a rigid rotor and harmonic oscillator, with Grimme's free-rotor entropy for soft modes, at 1 mol/L. Each state is the lowest arrangement that was found for it, with no symmetry number or entropy of conformers, so values are for one bond. Changes of conformer and of hydrogen bonds, the moves of protons away from an intermediate's centre or within the reactants' and products' complexes, and a metal's uptake of water are all taken to be fast.", "barriers_and_rates": "The barrier is the largest rise in free energy along the path, from the separate reactants, their complex, or any intermediate that is reached before that rise's top. B3LYP-D4, with estimated thermal terms, judges which minima off the path are so reached. But where such a minimum seemed deep enough to raise the barrier, and its way in lay within about 30 kJ/mol of that top, ωB97M-V at 25 °C settles it for all methods. Every method's barrier is along the path that is lowest by ωB97M-V, which needn't be its own lowest. Rates are Eyring's, with no tunnelling or recrossing. The continuum is that of pure water at 25 °C at every temperature, which is a rough stand-in for a hot or concentrated bath, and its own entropy is counted in the energy. Bringing molecules together costs a gas's entropy here, so a barrier from the separate reactants probably grows too fast with temperature, by roughly 15 kJ/mol in 100 K, and these rates give no reliable activation energy."}, "known_errors": "These calculations missed their check against measurements, in every method. On 31 measured rates of molecules in water, ωB97M-V's barriers are 13 kJ/mol (17%) off on average, which is over a hundredfold in rate. It orders 49 of 53 clearly different pairs of molecules' rates rightly, but its differences are about as far off as the measured ones are large. Against 19 etch rates of Si, Ge and their compounds, each taken as one site's barrier, it's 27 kJ/mol (30%) off, and orders only 16 of 21 clear pairs rightly, so it doesn't predict selectivities. Its 22 activation energies are 30 kJ/mol (51%) too low on average. No molecule tested an oxidation, fluoride's attack on Si, or any bond of Si or Ge but Si–O, and nothing tested HfO₂, ZrO₂, a low-k film or any III–V compound but AlN. In our oxidations by peroxides, ωB97M-V is on average 14 kJ/mol (about 12% of the barrier) above CCSD(T) at 100 highest saddles whose O–O is over 1.7 Å, by up to 49, but on average level with it at 292 shorter ones. So a barrier with a long O–O is probably too high, and its choice between two mechanisms with unlike O–O lengths is unreliable. The products' complex is the lowest oxidised form that was found, which may lie further steps beyond the last saddle. In our own tests, three new searches in place of the one, with an earlier and less thorough way of following them up, moved 102 barriers by 4 kJ/mol (6%) on average, 13 of them by over 10, and by at most 26. Converging and vibrating the structures again in a triple-zeta basis on every atom moved 21 smaller cases' barriers by 1.2 kJ/mol (1.4%) on average, and by at most 4. The forces leave out the grid's response. Adding it, on a finer grid, moved 34 structures' free energies by 0.3 kJ/mol on average (0.4% of a typical barrier), and by at most 3.", "separate_reactants": {"about": "The zero of every level is the cluster alone at 1 mol/L, and the etchant together with its waters at 1 mol/L, each in the continuum.", "cluster": {"centre": "Si2", "centre's_charge": 1.55, "centre's_neighbours": [{"atoms": "Si2–Sb5", "group": "SbH₂, which leaves", "length_ang": 2.591, "bond_order": 0.91, "charge": 0.13}, {"atoms": "Si2–O1", "group": "OH", "length_ang": 1.649, "bond_order": 0.73, "charge": -0.92, "hydrogen_bonds_accepted": 0, "angle_from_the_leaving_atom": 112}, {"atoms": "Si2–O3", "group": "OH", "length_ang": 1.649, "bond_order": 0.73, "charge": -0.92, "hydrogen_bonds_accepted": 0, "angle_from_the_leaving_atom": 112}, {"atoms": "Si2–O4", "group": "OH", "length_ang": 1.649, "bond_order": 0.74, "charge": -0.92, "hydrogen_bonds_accepted": 0, "angle_from_the_leaving_atom": 115}], "highest_filled_eV": -8.813, "lowest_empty_eV": 0.687}, "etchant_with_its_waters": {"molecules": "H₂O₂ + 3 H₂O", "highest_filled_eV": -10.452}}, "mechanism": "oxidation in several steps", "lowest_path_found": [{"point": "the reactants' complex", "molecules": "SbSiH₅O₃ + H₂O₂ + 3 H₂O", "free_energy_at_25_C_kJ_per_mol": {"ωB97M-V": 16.6, "PBE0-D3(BJ)": 11.3, "r²SCAN-D4": 11.1, "LC-ωPBE-D3(BJ)": 15.6, "ωB97M-V in C-PCM": 19.0}, "energy_without_thermal_terms_by_ωB97M-V_kJ_per_mol": -43.7, "centre": "Si2", "centre's_charge": 1.55, "centre's_neighbours": [{"atoms": "Si2–Sb5", "group": "SbH₂, which leaves", "length_ang": 2.593, "bond_order": 0.9, "charge": 0.1}, {"atoms": "Si2–O1", "group": "OH", "length_ang": 1.637, "bond_order": 0.77, "charge": -0.94, "hydrogen_bonds_accepted": 0, "angle_from_the_leaving_atom": 111}, {"atoms": "Si2–O3", "group": "OH", "length_ang": 1.653, "bond_order": 0.71, "charge": -0.9, "hydrogen_bonds_accepted": 1, "angle_from_the_leaving_atom": 110}, {"atoms": "Si2–O4", "group": "OH", "length_ang": 1.652, "bond_order": 0.74, "charge": -0.91, "hydrogen_bonds_accepted": 0, "angle_from_the_leaving_atom": 115}]}, {"point": "saddle 1", "what": "Between the two ends of its descents, Si2–O7 forms and H17 moves from O7 to O10.", "unstable_mode_per_cm": "479i", "that_mode_mostly_changes": ["O7–H17", "O10–H17"], "free_energy_at_25_C_kJ_per_mol": {"ωB97M-V": 69.1, "PBE0-D3(BJ)": 65.6, "r²SCAN-D4": 53.6, "LC-ωPBE-D3(BJ)": 68.5, "ωB97M-V in C-PCM": 72.9}, "energy_without_thermal_terms_by_ωB97M-V_kJ_per_mol": 10.9, "note": "By ωB97M-V, with the thermal terms, it lies under a neighbouring minimum, and so is no barrier from that side.", "centre": "Si2", "centre's_charge": 1.52, "centre's_neighbours": [{"atoms": "Si2–Sb5", "group": "SbH₂, which leaves", "length_ang": 2.617, "bond_order": 0.85, "charge": 0.07}, {"atoms": "Si2–O1", "group": "OH", "length_ang": 1.716, "bond_order": 0.62, "charge": -0.95, "hydrogen_bonds_accepted": 0, "angle_from_the_leaving_atom": 95}, {"atoms": "Si2–O3", "group": "OH", "length_ang": 1.674, "bond_order": 0.71, "charge": -0.92, "hydrogen_bonds_accepted": 0, "angle_from_the_leaving_atom": 122}, {"atoms": "Si2–O4", "group": "OH", "length_ang": 1.695, "bond_order": 0.66, "charge": -0.87, "hydrogen_bonds_accepted": 1, "angle_from_the_leaving_atom": 119}, {"atoms": "Si2–O7", "group": "O(O)", "length_ang": 1.993, "bond_order": 0.37, "charge": -0.46, "hydrogen_bonds_accepted": 1, "angle_from_the_leaving_atom": 85}], "other_changing_bonds": [{"atoms": "O7–H17", "length_ang": 1.255, "bond_order": 0.38}, {"atoms": "O10–H17", "length_ang": 1.168, "bond_order": 0.46}]}, {"point": "intermediate 1", "what": "an adduct", "molecules": "SbSiH₆O₅⁻ + H₃O⁺ + 2 H₂O", "free_energy_at_25_C_kJ_per_mol": {"ωB97M-V": 74.6, "PBE0-D3(BJ)": 68.0, "r²SCAN-D4": 53.0, "LC-ωPBE-D3(BJ)": 78.6, "ωB97M-V in C-PCM": 71.8}, "energy_without_thermal_terms_by_ωB97M-V_kJ_per_mol": 6.2, "centre": "Si2", "centre's_charge": 1.53, "centre's_neighbours": [{"atoms": "Si2–Sb5", "group": "SbH₂, which leaves", "length_ang": 2.651, "bond_order": 0.82, "charge": 0.06}, {"atoms": "Si2–O1", "group": "OH", "length_ang": 1.776, "bond_order": 0.53, "charge": -0.85, "hydrogen_bonds_accepted": 1, "angle_from_the_leaving_atom": 91}, {"atoms": "Si2–O3", "group": "OH", "length_ang": 1.699, "bond_order": 0.66, "charge": -0.88, "hydrogen_bonds_accepted": 1, "angle_from_the_leaving_atom": 123}, {"atoms": "Si2–O4", "group": "OH", "length_ang": 1.693, "bond_order": 0.67, "charge": -0.88, "hydrogen_bonds_accepted": 1, "angle_from_the_leaving_atom": 124}, {"atoms": "Si2–O6", "group": "O(O)", "length_ang": 1.792, "bond_order": 0.55, "charge": -0.58, "hydrogen_bonds_accepted": 0, "angle_from_the_leaving_atom": 81}]}, {"point": "saddle 2", "what": "Between the two ends of its descents, Sb5–O6 forms, Si2–Sb5 breaks, O6–O7 breaks and H12 moves from O3 to O7.", "unstable_mode_per_cm": "424i", "that_mode_mostly_changes": ["O6–O7", "Sb5–O6"], "free_energy_at_25_C_kJ_per_mol": {"ωB97M-V": 102.0, "PBE0-D3(BJ)": 82.9, "r²SCAN-D4": 50.3, "LC-ωPBE-D3(BJ)": 120.3, "ωB97M-V in C-PCM": 97.8}, "energy_without_thermal_terms_by_ωB97M-V_kJ_per_mol": 37.0, "centre": "Si2", "centre's_charge": 1.63, "centre's_neighbours": [{"atoms": "Si2–Sb5", "group": "SbH₂(O), which leaves", "length_ang": 2.8, "bond_order": 0.61, "charge": 0.05}, {"atoms": "Si2–O1", "group": "OH", "length_ang": 1.723, "bond_order": 0.61, "charge": -0.85, "hydrogen_bonds_accepted": 1, "angle_from_the_leaving_atom": 91}, {"atoms": "Si2–O3", "group": "OH", "length_ang": 1.692, "bond_order": 0.66, "charge": -0.89, "hydrogen_bonds_accepted": 1, "angle_from_the_leaving_atom": 144}, {"atoms": "Si2–O4", "group": "OH", "length_ang": 1.688, "bond_order": 0.65, "charge": -0.89, "hydrogen_bonds_accepted": 1, "angle_from_the_leaving_atom": 107}, {"atoms": "Si2–O6", "group": "O(O)(Sb)", "length_ang": 1.718, "bond_order": 0.65, "charge": -0.59, "hydrogen_bonds_accepted": 0, "angle_from_the_leaving_atom": 69}], "other_changing_bonds": [{"atoms": "Sb5–O6", "length_ang": 2.722, "bond_order": 0.16}, {"atoms": "O6–O7", "length_ang": 1.636, "bond_order": 0.81}]}, {"point": "the products' complex", "molecules": "SbSiH₅O₄ + 4 H₂O", "free_energy_at_25_C_kJ_per_mol": {"ωB97M-V": -422.7, "PBE0-D3(BJ)": -407.3, "r²SCAN-D4": -420.1, "LC-ωPBE-D3(BJ)": -416.8, "ωB97M-V in C-PCM": -413.4}, "energy_without_thermal_terms_by_ωB97M-V_kJ_per_mol": -485.0, "centre": "Si2", "centre's_charge": 1.91, "centre's_neighbours": [{"atoms": "Si2–Sb5", "group": "SbH₂(O), which leaves", "length_ang": 3.381, "bond_order": 0, "charge": 0.86}, {"atoms": "Si2–O1", "group": "OH", "length_ang": 1.632, "bond_order": 0.76, "charge": -0.94, "hydrogen_bonds_accepted": 0}, {"atoms": "Si2–O3", "group": "OH", "length_ang": 1.636, "bond_order": 0.76, "charge": -0.95, "hydrogen_bonds_accepted": 0}, {"atoms": "Si2–O4", "group": "OH", "length_ang": 1.645, "bond_order": 0.73, "charge": -0.92, "hydrogen_bonds_accepted": 0}, {"atoms": "Si2–O6", "group": "O(Sb)", "length_ang": 1.633, "bond_order": 0.76, "charge": -1.0, "hydrogen_bonds_accepted": 1}]}], "barrier": {"at_25_C_kJ_per_mol": {"ωB97M-V": 102.0, "PBE0-D3(BJ)": 82.9, "r²SCAN-D4": 53.6, "LC-ωPBE-D3(BJ)": 120.3, "ωB97M-V in C-PCM": 97.8}, "range_over_the_methods_kJ_per_mol": 66.7, "that_range_as_percent_of_ωB97M-V's_barrier": 65, "by_ωB97M-V_it_runs": "from the separate reactants to saddle 2", "its_parts_by_ωB97M-V_kJ_per_mol": {"energy_in_a_vacuum": -38.8, "the_continuum": 75.8, "zero_point_energy": 7.2, "thermal_enthalpy": -5.3, "minus_T_times_entropy": 63.0}, "the_same_rise_by_the_structures'_B3LYP-D4_kJ_per_mol": 80.1}, "rates": [{"celsius": 25, "barrier_by_ωB97M-V_kJ_per_mol": 102.0, "log10_of_the_rate_per_second_with_1_mol_per_L_of_etchant": {"ωB97M-V": -5.1, "PBE0-D3(BJ)": -1.7, "r²SCAN-D4": 3.4, "LC-ωPBE-D3(BJ)": -8.3, "ωB97M-V in C-PCM": -4.3}, "log10_of_the_dilute_rate_constant_from_the_separate_reactants_by_ωB97M-V_L_per_mol_s": -5.1}, {"celsius": 80, "barrier_by_ωB97M-V_kJ_per_mol": 114.1, "log10_of_the_rate_per_second_with_1_mol_per_L_of_etchant": {"ωB97M-V": -4.0, "PBE0-D3(BJ)": -1.2, "r²SCAN-D4": 3.2, "LC-ωPBE-D3(BJ)": -6.7, "ωB97M-V in C-PCM": -3.4}}], "another_path": {"mechanism": "oxidation in several steps", "points": ["the reactants' complex", {"point": "saddle 3", "what": "Between the two ends of its descents, Sb5–O7 forms, O6–O7 breaks and H23 moves from O10 to O6.", "unstable_mode_per_cm": "538i", "that_mode_mostly_changes": ["O6–O7", "Sb5–O7"], "free_energy_at_25_C_kJ_per_mol": {"ωB97M-V": 121.6, "PBE0-D3(BJ)": 94.1, "r²SCAN-D4": 59.3, "LC-ωPBE-D3(BJ)": 140.0, "ωB97M-V in C-PCM": 119.7}, "energy_without_thermal_terms_by_ωB97M-V_kJ_per_mol": 64.0, "centre": "Si2", "centre's_charge": 1.57, "centre's_neighbours": [{"atoms": "Si2–Sb5", "group": "SbH₂(O), which leaves", "length_ang": 2.594, "bond_order": 0.85, "charge": 0.28}, {"atoms": "Si2–O1", "group": "OH", "length_ang": 1.636, "bond_order": 0.76, "charge": -0.94, "hydrogen_bonds_accepted": 0, "angle_from_the_leaving_atom": 106}, {"atoms": "Si2–O3", "group": "OH", "length_ang": 1.644, "bond_order": 0.75, "charge": -0.91, "hydrogen_bonds_accepted": 0, "angle_from_the_leaving_atom": 116}, {"atoms": "Si2–O4", "group": "OH", "length_ang": 1.632, "bond_order": 0.77, "charge": -0.95, "hydrogen_bonds_accepted": 0, "angle_from_the_leaving_atom": 109}], "other_changing_bonds": [{"atoms": "Sb5–O7", "length_ang": 2.543, "bond_order": 0.29}, {"atoms": "O6–O7", "length_ang": 1.748, "bond_order": 0.71}]}, {"point": "intermediate 2", "what": "an intermediate with the bond whole, after the oxidant has split", "molecules": "SbSiH₆O₄⁺ + OH⁻ + 3 H₂O", "free_energy_at_25_C_kJ_per_mol": {"ωB97M-V": -186.5, "PBE0-D3(BJ)": -198.4, "r²SCAN-D4": -210.8, "LC-ωPBE-D3(BJ)": -203.9, "ωB97M-V in C-PCM": -167.3}, "energy_without_thermal_terms_by_ωB97M-V_kJ_per_mol": -241.5, "centre": "Si2", "centre's_charge": 1.69, "centre's_neighbours": [{"atoms": "Si2–Sb5", "group": "SbH₂(O), which leaves", "length_ang": 2.646, "bond_order": 0.65, "charge": 1.1}, {"atoms": "Si2–O1", "group": "OH", "length_ang": 1.599, "bond_order": 0.84, "charge": -0.94, "hydrogen_bonds_accepted": 0, "angle_from_the_leaving_atom": 105}, {"atoms": "Si2–O3", "group": "OH", "length_ang": 1.624, "bond_order": 0.78, "charge": -0.9, "hydrogen_bonds_accepted": 0, "angle_from_the_leaving_atom": 106}, {"atoms": "Si2–O4", "group": "OH", "length_ang": 1.601, "bond_order": 0.84, "charge": -0.94, "hydrogen_bonds_accepted": 0, "angle_from_the_leaving_atom": 105}]}, {"point": "saddle 4", "what": "Between the two ends of its descents, H13 moves from O4 to O9 and H21 moves from O9 to O10.", "unstable_mode_per_cm": "774i", "that_mode_mostly_changes": ["O10–H21", "O9–H21"], "free_energy_at_25_C_kJ_per_mol": {"ωB97M-V": -189.0, "PBE0-D3(BJ)": -202.2, "r²SCAN-D4": -216.7, "LC-ωPBE-D3(BJ)": -206.7, "ωB97M-V in C-PCM": -169.3}, "energy_without_thermal_terms_by_ωB97M-V_kJ_per_mol": -237.6, "note": "By ωB97M-V, with the thermal terms, it lies under a neighbouring minimum, and so is no barrier from that side.", "centre": "Si2", "centre's_charge": 1.7, "centre's_neighbours": [{"atoms": "Si2–Sb5", "group": "SbH₂(O), which leaves", "length_ang": 2.66, "bond_order": 0.63, "charge": 1.09}, {"atoms": "Si2–O1", "group": "OH", "length_ang": 1.603, "bond_order": 0.83, "charge": -0.93, "hydrogen_bonds_accepted": 0, "angle_from_the_leaving_atom": 104}, {"atoms": "Si2–O3", "group": "OH", "length_ang": 1.625, "bond_order": 0.78, "charge": -0.9, "hydrogen_bonds_accepted": 0, "angle_from_the_leaving_atom": 104}, {"atoms": "Si2–O4", "group": "OH", "length_ang": 1.589, "bond_order": 0.89, "charge": -0.96, "hydrogen_bonds_accepted": 0, "angle_from_the_leaving_atom": 105}], "other_changing_bonds": [{"atoms": "O4–H13", "length_ang": 1.081, "bond_order": 0.56}, {"atoms": "O9–H13", "length_ang": 1.386, "bond_order": 0.28}, {"atoms": "O9–H21", "length_ang": 1.164, "bond_order": 0.48}, {"atoms": "O10–H21", "length_ang": 1.265, "bond_order": 0.39}]}, {"point": "intermediate 3", "what": "an intermediate with the bond whole, after the oxidant has split", "molecules": "SbSiH₅O₄ + 4 H₂O", "free_energy_at_25_C_kJ_per_mol": {"ωB97M-V": -232.3, "PBE0-D3(BJ)": -232.6, "r²SCAN-D4": -243.1, "LC-ωPBE-D3(BJ)": -238.9, "ωB97M-V in C-PCM": -216.0}, "energy_without_thermal_terms_by_ωB97M-V_kJ_per_mol": -295.7, "centre": "Si2", "centre's_charge": 1.7, "centre's_neighbours": [{"atoms": "Si2–Sb5", "group": "SbH₂(O), which leaves", "length_ang": 2.736, "bond_order": 0.51, "charge": 1.02}, {"atoms": "Si2–O1", "group": "OH", "length_ang": 1.616, "bond_order": 0.81, "charge": -0.92, "hydrogen_bonds_accepted": 0, "angle_from_the_leaving_atom": 103}, {"atoms": "Si2–O3", "group": "O", "length_ang": 1.565, "bond_order": 1.04, "charge": -1.07, "hydrogen_bonds_accepted": 2, "angle_from_the_leaving_atom": 99}, {"atoms": "Si2–O4", "group": "OH", "length_ang": 1.618, "bond_order": 0.8, "charge": -0.92, "hydrogen_bonds_accepted": 0, "angle_from_the_leaving_atom": 102}]}, {"point": "held point 1", "what": "No lower saddle was found for this part, in which Si2–Sb5 breaks. In its place this is the structure relaxed with Si2–Sb5 held apart, from which DFT falls to the bonded side when it's let go.", "force_left_on_that_bond_eV_per_ang": 0.14, "free_energy_at_25_C_kJ_per_mol": {"ωB97M-V": -200.8, "PBE0-D3(BJ)": -193.5, "r²SCAN-D4": -208.4, "LC-ωPBE-D3(BJ)": -191.7, "ωB97M-V in C-PCM": -197.0}, "energy_without_thermal_terms_by_ωB97M-V_kJ_per_mol": -255.4, "centre": "Si2", "centre's_charge": 1.91, "centre's_neighbours": [{"atoms": "Si2–Sb5", "group": "SbH₂(O), which leaves", "length_ang": 4.095, "bond_order": 0, "charge": 0.8}, {"atoms": "Si2–O1", "group": "OH", "length_ang": 1.588, "bond_order": 0.91, "charge": -0.9, "hydrogen_bonds_accepted": 0, "angle_from_the_leaving_atom": 110}, {"atoms": "Si2–O3", "group": "O", "length_ang": 1.542, "bond_order": 1.19, "charge": -1.03, "hydrogen_bonds_accepted": 2, "angle_from_the_leaving_atom": 79}, {"atoms": "Si2–O4", "group": "OH", "length_ang": 1.589, "bond_order": 0.91, "charge": -0.9, "hydrogen_bonds_accepted": 0, "angle_from_the_leaving_atom": 84}]}, {"point": "intermediate 4", "what": "an intermediate with the bond broken and nothing in its place, after the oxidant has split", "molecules": "SiH₂O₃ + SbH₃O + 4 H₂O", "free_energy_at_25_C_kJ_per_mol": {"ωB97M-V": -232.3, "PBE0-D3(BJ)": -234.1, "r²SCAN-D4": -253.7, "LC-ωPBE-D3(BJ)": -224.2, "ωB97M-V in C-PCM": -206.7}, "energy_without_thermal_terms_by_ωB97M-V_kJ_per_mol": -294.9, "centre": "Si2", "centre's_charge": 1.81, "centre's_neighbours": [{"atoms": "Si2–Sb5", "group": "SbH₂(O), which leaves", "length_ang": 3.469, "bond_order": 0.09, "charge": 1.16}, {"atoms": "Si2–O1", "group": "O", "length_ang": 1.562, "bond_order": 1.07, "charge": -1.06, "hydrogen_bonds_accepted": 2, "angle_from_the_leaving_atom": 95}, {"atoms": "Si2–O3", "group": "OH", "length_ang": 1.618, "bond_order": 0.81, "charge": -0.93, "hydrogen_bonds_accepted": 0, "angle_from_the_leaving_atom": 113}, {"atoms": "Si2–O4", "group": "OH", "length_ang": 1.618, "bond_order": 0.81, "charge": -0.93, "hydrogen_bonds_accepted": 0, "angle_from_the_leaving_atom": 96}], "imaginary_modes_counted_as_real_per_cm": ["12i"]}, {"point": "saddle 5", "what": "Between the two ends of its descents, Si2–O7 forms, H17 moves from O7 to O8, H18 moves from O8 to O9 and H20 moves from O9 to O4.", "unstable_mode_per_cm": "136i", "that_mode_mostly_changes": ["Si2–O7"], "free_energy_at_25_C_kJ_per_mol": {"ωB97M-V": -198.1, "PBE0-D3(BJ)": -188.8, "r²SCAN-D4": -212.5, "LC-ωPBE-D3(BJ)": -183.7, "ωB97M-V in C-PCM": -176.9}, "energy_without_thermal_terms_by_ωB97M-V_kJ_per_mol": -265.8, "centre": "Si2", "centre's_charge": 1.81, "centre's_neighbours": [{"atoms": "Si2–Sb5", "group": "SbH₂(O), which leaves", "length_ang": 3.436, "bond_order": 0.08, "charge": 1.06}, {"atoms": "Si2–O1", "group": "OH", "length_ang": 1.628, "bond_order": 0.77, "charge": -0.9, "hydrogen_bonds_accepted": 0, "angle_from_the_leaving_atom": 114}, {"atoms": "Si2–O3", "group": "OH", "length_ang": 1.612, "bond_order": 0.8, "charge": -0.93, "hydrogen_bonds_accepted": 0, "angle_from_the_leaving_atom": 78}, {"atoms": "Si2–O4", "group": "O", "length_ang": 1.547, "bond_order": 1.15, "charge": -1.09, "hydrogen_bonds_accepted": 1, "angle_from_the_leaving_atom": 95}, {"atoms": "Si2–O7", "group": "OH₂", "length_ang": 2.733, "bond_order": 0.09, "charge": -0.79, "hydrogen_bonds_accepted": 0, "angle_from_the_leaving_atom": 148}]}, "the products' complex"], "barrier_at_25_C_kJ_per_mol": {"ωB97M-V": 121.6, "PBE0-D3(BJ)": 94.1, "r²SCAN-D4": 59.3, "LC-ωPBE-D3(BJ)": 140.0, "ωB97M-V in C-PCM": 119.7}}, "net_reaction": {"about": "That bond's reaction with the neutral reagent, between separate molecules in the continuum with no explicit water, each at 1 mol/L but for water, which is pure. The path's own products may differ from these, as by taking up water. Against eight measured equilibria, ωB97M-V's net reactions are 28 kJ/mol (109%) too favourable for the four in which HF replaces a borate's OH, and 6 (47%) off on average for the rest.", "smiles": "OO + O[Si](O)(O)[SbH2] >> O + O[Si](O)(O)[O][SbH2]", "free_energy_at_25_C_kJ_per_mol": {"ωB97M-V": -435.1, "PBE0-D3(BJ)": -412.6, "r²SCAN-D4": -425.9, "LC-ωPBE-D3(BJ)": -429.1, "CCSD(T)": -444.3, "ωB97M-V in C-PCM": -425.6}, "energy_without_thermal_terms_by_ωB97M-V_kJ_per_mol": -450.1}, "other_saddles_or_held_points": {"about": "These are the structures' own B3LYP-D4 energies, with no thermal terms, above the reactants' complex. None is on the paths above.", "list": [{"between": ["intermediate 1", "an adduct"], "is_a_saddle": true, "energy_kJ_per_mol": 68.3, "changing_bonds_ang": ["O–H 1.49", "O–H 1.28", "O–H 1.15", "O–H 1.04"]}, {"between": ["the products' complex", "an adduct"], "is_a_saddle": true, "energy_kJ_per_mol": 73.9, "changing_bonds_ang": ["Si–Sb 2.75", "Sb–O 2.79", "O–O 1.72"]}, {"between": ["the reactants' complex", "the products' complex"], "is_a_saddle": true, "energy_kJ_per_mol": 82.0, "changing_bonds_ang": ["Si–Sb 2.76", "Sb–O 2.90", "O–O 1.66", "O–H 1.49", "O–H 1.04"]}, {"between": ["the reactants' complex", "intermediate 3"], "is_a_saddle": true, "energy_kJ_per_mol": 96.8, "changing_bonds_ang": ["Sb–O 2.48", "O–O 1.76"]}]}, "starts_in_the_search": 9403, "series": ["Si(OH)₃ bound to a dopant, in which what changes is the group that leaves", "Si(OH)₃–SbH₂ with each etchant"], "structures_ang": {"the separate cluster": ["O 0.815 0.222 -1.832", "Si -0.165 0.022 -0.521", "O -1.579 0.790 -0.883", "O -0.522 -1.587 -0.462", "Sb 0.919 0.973 1.632", "H 1.217 1.092 -1.980", "H -2.272 0.823 -0.206", "H 0.156 -2.198 -0.134", "H 1.815 -0.481 1.826", "H -0.384 0.344 2.561"], "the reactants' complex": ["O -2.233 0.654 -1.348", "Si -1.155 -0.564 -1.164", "O -1.083 -0.938 0.445", "O -1.784 -1.903 -1.898", "Sb 1.198 0.132 -2.002", "O -0.049 1.870 1.849", "O -0.968 0.923 2.426", "O 2.163 0.401 1.612", "O 1.183 -2.187 1.228", "O -1.299 2.954 -0.338", "H -1.939 1.549 -1.019", "H -0.307 -1.476 0.748", "H -1.807 -1.925 -2.867", "H 0.762 -0.233 -3.626", "H 1.783 -1.466 -1.754", "H 0.803 1.346 1.760", "H -1.112 0.273 1.688", "H 1.873 -0.531 1.480", "H 2.606 0.640 0.782", "H 1.171 -2.794 1.986", "H 1.616 -2.677 0.510", "H -0.638 3.347 -0.928", "H -0.784 2.606 0.431"], "saddle 1": ["O -2.995 1.017 0.315", "Si -1.742 -0.109 -0.012", "O -2.736 -1.283 -0.673", "O -1.347 -0.280 1.627", "Sb -0.338 1.532 -1.490", "O -0.288 -2.543 0.571", "O -0.210 -1.356 -0.272", "O 1.133 0.622 2.447", "O 3.352 0.886 -1.398", "O 2.025 -0.649 0.323", "H -3.521 1.277 -0.455", "H -2.276 -2.067 -1.007", "H -2.015 0.087 2.227", "H -1.719 1.849 -2.466", "H 0.230 0.352 -2.601", "H -0.563 -2.149 1.426", "H 0.957 -0.960 -0.033", "H 1.148 1.589 2.378", "H 0.207 0.362 2.221", "H 3.601 0.388 -2.193", "H 2.772 1.593 -1.725", "H 1.840 -0.094 1.140", "H 2.485 -0.064 -0.348"], "intermediate 1": ["O 0.627 1.405 0.001", "Si 0.940 -0.229 -0.620", "O 0.751 -0.932 0.915", "O -0.514 -0.135 -1.484", "Sb 3.285 0.547 -1.581", "O 1.438 -1.757 -1.415", "O 0.357 -2.779 -1.469", "O -2.837 1.124 -0.878", "O -1.512 1.844 1.211", "O -1.256 -0.294 2.623", "H 1.380 1.794 0.470", "H 0.962 -1.877 0.937", "H -0.715 -0.977 -1.924", "H 4.182 -0.786 -0.975", "H 3.652 1.474 -0.175", "H 0.487 -3.131 -2.366", "H -1.520 1.059 1.866", "H -2.182 1.612 0.478", "H -2.032 0.621 -1.174", "H -0.903 -0.167 3.517", "H -0.580 1.721 0.716", "H -3.526 0.456 -0.743", "H -0.485 -0.592 2.070"], "saddle 2": ["O 0.747 0.988 0.727", "Si 0.854 -0.010 -0.674", "O 0.400 -1.367 0.230", "O -0.504 0.564 -1.495", "Sb 3.053 1.441 -1.622", "O 1.686 -0.898 -1.887", "O 1.016 -2.352 -2.223", "O -2.776 1.329 -0.217", "O -1.491 1.011 1.974", "O -1.407 -1.528 2.212", "H 1.171 1.855 0.637", "H 0.446 -2.159 -0.338", "H -0.594 0.250 -2.407", "H 4.150 0.590 -0.603", "H 2.825 2.635 -0.385", "H 1.837 -2.873 -2.232", "H -1.554 0.008 2.198", "H -2.119 1.157 1.170", "H -2.013 1.032 -0.780", "H -0.705 -1.570 1.505", "H -0.557 1.083 1.547", "H -3.476 0.673 -0.360", "H -0.988 -1.861 3.021"], "the products' complex": ["O -0.254 -1.176 -1.893", "Si -1.438 -0.572 -0.946", "O -1.689 1.032 -1.148", "O -2.778 -1.350 -1.499", "Sb -2.114 -0.492 2.366", "O -1.102 -0.902 0.617", "O 2.430 1.933 -0.419", "O -0.102 2.634 0.303", "O 1.365 -1.796 1.325", "O 2.275 -0.747 -0.979", "H 0.688 -1.016 -1.638", "H -1.113 1.650 -0.620", "H -3.638 -1.054 -1.167", "H -3.642 -0.405 1.570", "H -1.924 1.214 2.203", "H 0.440 -1.534 1.086", "H 3.091 2.054 0.280", "H 0.835 2.380 0.097", "H -0.245 2.362 1.223", "H 2.105 -1.211 -0.116", "H 1.352 -2.763 1.370", "H 3.019 -1.206 -1.397", "H 2.441 0.965 -0.619"], "saddle 3": ["O -2.029 1.574 -0.632", "Si -0.550 2.056 -1.139", "O -0.888 3.324 -2.129", "O 0.434 2.586 0.050", "Sb 0.546 -0.010 -2.263", "O 0.590 -3.140 0.650", "O 0.546 -1.981 -0.658", "O -1.885 -0.912 0.402", "O 1.672 0.825 1.605", "O -0.024 -1.185 2.368", "H -2.073 0.673 -0.215", "H -0.148 3.851 -2.466", "H 0.897 1.916 0.633", "H 0.064 0.239 -3.885", "H 2.137 0.571 -2.447", "H 1.541 -3.330 0.579", "H -0.367 -1.688 -0.413", "H -1.412 -0.947 1.268", "H -2.682 -1.454 0.510", "H 1.075 0.099 1.914", "H 2.376 0.377 1.110", "H -0.096 -1.453 3.297", "H 0.278 -1.989 1.861"], "intermediate 2": ["O 1.706 1.916 -0.528", "Si 0.115 1.975 -0.673", "O -0.242 3.302 -1.537", "O -0.826 1.817 0.613", "Sb -0.507 -0.072 -2.231", "O -0.590 -1.752 -1.211", "O -2.811 -1.579 0.504", "O 2.892 -0.087 0.512", "O -0.821 -0.278 2.081", "O 0.905 -1.650 0.828", "H 2.194 1.122 -0.087", "H -1.165 3.589 -1.625", "H -0.811 0.999 1.233", "H 0.554 -0.439 -3.486", "H -2.029 -0.091 -2.942", "H 0.062 -1.732 -0.389", "H -2.119 -1.708 -0.183", "H 2.130 -0.766 0.677", "H 3.248 0.128 1.387", "H -0.586 -0.146 3.011", "H -0.088 -0.883 1.661", "H -2.312 -1.134 1.217", "H 1.102 -2.533 1.170"], "saddle 4": ["O 1.712 1.920 -0.554", "Si 0.113 1.972 -0.649", "O -0.256 3.295 -1.519", "O -0.795 1.773 0.640", "Sb -0.513 -0.063 -2.243", "O -0.582 -1.773 -1.256", "O -2.801 -1.555 0.513", "O 2.915 -0.086 0.520", "O -0.821 -0.269 2.022", "O 0.856 -1.613 0.901", "H 2.201 1.142 -0.106", "H -1.181 3.583 -1.583", "H -0.793 0.898 1.274", "H 0.527 -0.430 -3.516", "H -2.041 -0.101 -2.939", "H 0.026 -1.742 -0.435", "H -2.148 -1.718 -0.200", "H 2.156 -0.734 0.717", "H 3.298 0.138 1.382", "H -0.614 -0.113 2.954", "H 0.005 -0.946 1.558", "H -2.255 -1.106 1.194", "H 0.993 -2.472 1.325"], "intermediate 3": ["O 2.493 0.323 0.585", "Si 1.076 0.615 -0.133", "O -0.215 0.920 0.698", "O 1.384 1.424 -1.501", "Sb 0.372 -1.850 -1.089", "O -0.436 -0.555 2.932", "O -1.496 -1.766 -1.793", "O 2.275 -0.879 2.940", "O -2.324 0.760 -0.941", "O -0.831 2.071 -2.842", "H 2.473 -0.114 1.490", "H -3.183 0.984 -0.554", "H 0.591 1.720 -2.038", "H 1.071 -2.614 -2.422", "H 0.203 -3.153 -0.024", "H -0.905 -1.371 2.700", "H -0.431 -0.010 2.096", "H 2.659 -0.375 3.674", "H 1.292 -0.818 3.065", "H -1.001 3.026 -2.868", "H -1.643 0.867 -0.218", "H -1.904 -0.909 -1.521", "H -1.518 1.701 -2.237"], "held point 1": ["O 2.576 0.669 0.979", "Si 1.219 0.975 0.214", "O -0.186 0.724 0.799", "O 1.497 1.597 -1.221", "Sb 0.045 -2.331 -1.899", "O -0.322 -0.529 3.217", "O -1.955 -1.933 -2.012", "O 2.390 -0.400 3.314", "O -2.201 0.687 -0.999", "O -0.543 1.943 -2.757", "H 2.543 0.262 1.920", "H -3.031 1.053 -0.658", "H 0.708 1.777 -1.849", "H 0.134 -2.863 -3.535", "H -0.224 -3.944 -1.360", "H -0.661 -1.427 3.082", "H -0.362 -0.100 2.324", "H 2.665 0.204 4.022", "H 1.406 -0.499 3.414", "H -0.766 2.878 -2.885", "H -1.551 0.721 -0.248", "H -2.101 -1.030 -1.654", "H -1.279 1.567 -2.210"], "intermediate 4": ["O 0.989 0.524 0.170", "Si 0.449 -0.711 0.959", "O 0.056 -0.572 2.522", "O 1.068 -2.192 0.754", "Sb -2.320 -1.168 -1.079", "O 0.263 2.963 0.990", "O -0.902 -1.350 -2.485", "O -0.529 1.882 3.360", "O 0.662 0.841 -2.448", "O 1.094 -3.041 -1.760", "H 0.804 0.767 -1.460", "H -0.191 0.336 2.869", "H 0.815 -3.966 -1.842", "H -2.331 0.551 -1.132", "H -1.083 -0.988 0.296", "H 1.057 3.515 1.048", "H 0.332 -2.504 -2.103", "H -0.369 -0.511 -2.578", "H -0.285 2.400 2.549", "H 0.178 1.671 -2.574", "H 0.579 2.080 0.646", "H -1.482 2.022 3.477", "H 1.144 -2.550 -0.180"], "saddle 5": ["O -0.060 3.326 -0.290", "Si -0.253 1.715 -0.151", "O 1.028 0.988 -0.804", "O -1.340 1.212 0.828", "Sb -1.626 0.250 -2.938", "O -1.252 -1.346 -1.746", "O 1.323 1.444 2.065", "O 0.825 -1.377 1.859", "O -1.751 -1.389 0.995", "O 1.420 -1.627 -0.779", "H 0.668 3.654 -0.841", "H -0.294 -1.541 -1.694", "H 2.256 1.560 1.834", "H -3.255 0.260 -2.390", "H -1.255 1.474 -1.658", "H 1.180 0.001 -0.806", "H 1.194 0.470 2.077", "H -0.142 -1.482 1.644", "H 1.012 -2.005 2.573", "H -1.685 -0.392 1.013", "H -1.659 -1.559 0.031", "H 1.354 -1.722 0.203", "H 2.311 -1.916 -1.026"]}, "run_times": ["search by a learned potential (OrbMol-v2) plus a model of solvation, 5 runs (11 to 23 atoms): 100 to 1,121 s each on 16 vCPUs (AMD EPYC).", "convergence of saddles, with the descents to their ends, by B3LYP-D4 in C-PCM water, in PySCF, 12 runs (23 atoms): 323 to 1,424 s each on 8 vCPUs (AMD EPYC, Intel Xeon).", "relaxation of the lowest candidates by B3LYP-D4 in C-PCM water, in PySCF, 6 runs (23 atoms): 225 to 462 s each on 8 vCPUs (AMD EPYC, Intel Xeon).", "search by a learned potential (OrbMol-v2) plus a model of solvation (23 atoms): 342 s on 32 vCPUs (AMD EPYC).", "vibrations by B3LYP-D4 in C-PCM water, in PySCF, 12 runs (23 atoms): 531 to 914 s each on 16 vCPUs (AMD EPYC, Intel Xeon).", "def2-TZVPD single points in PySCF, in four functionals in SMD water, and in ωB97M-V also in C-PCM and a vacuum, 24 runs (3 to 23 atoms): 18 to 1,048 s each on 4 vCPUs (AMD EPYC, Intel Xeon).", "search by a learned potential (OrbMol-v2) plus a model of solvation, 3 runs (3 to 10 atoms): 10 to 101 s each on 4 vCPUs (AMD EPYC).", "relaxation of the lowest candidates by B3LYP-D4 in C-PCM water, in PySCF, 5 runs (3 to 13 atoms): 17 to 130 s each on 4 vCPUs (AMD EPYC).", "vibrations by B3LYP-D4 in C-PCM water, in PySCF, 5 runs (3 to 13 atoms): 7 to 209 s each on 4 vCPUs (AMD EPYC, Intel Xeon)."]}